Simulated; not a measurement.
{"material": "amorphous Zr₄₆Hf₃₇Al₁₇ oxide", "family": "amorphous high-κ oxides", "design": {"base": "Zr", "second": "Hf", "second_percent": 37, "third": "Al", "third_percent": 17, "fourth": null, "fourth_percent": 0, "nitrogen": 0}, "nominal_atomic_percent": {"Al": 5.83, "Hf": 12.69, "O": 65.69, "Zr": 15.78}, "method": "One cell of this glass, which learned potentials quenched from the melt and DFT then relaxed. One cell's values scatter about the glass's. Springs kept the hot anions from pairing. So fast a quench leaves more disorder than a real glass has, and the composition may really crystallise or unmix. VASP then calculated the cells in r²SCAN+rVV10 at one k-point, without spin. A cell counts as relaxed if no force is over 0.15 eV/Å. A learned potential proposes how the ions follow a strain or a field, and directions in which it slides are pinned. That can leave one cell's modulus a fifth too high. The moduli are Voigt's averages, an upper bound. Neighbours are counted within 1.32 times the cation's usual distance to its three nearest anions, and their means are over the cations. The mean bond length averages each kind of bond's median. The formation energy is from the elements' crystals and molecules, whose runs had their own cutoff and k-meshes, with no correction. The electrons' responses are plain r²SCAN's. The spectrum is of independent electrons on a finer mesh, with the empty bands raised by HSE06's shift. Tauc's line is fitted where α is 30,000 to 200,000 per cm, and no gap is given where it ends well below the cells' lowest transitions. The index is at 633 nm, from ε∞ in a finite field, with that spectrum's dispersion.", "check_against_measurements": {"summary": "Against measurements on dense films and bulk glasses of oxides and oxynitrides, this method's mean error, and its root-mean-square error in a change, were: density 1% low and 5% (45 cases); Young's modulus 18% low and 21% (29 cases); index 1% high and 3% (34 cases); dielectric constant κ 3% low and 37% (76 cases); Tauc gap 13% low and 23% (31 cases, and 1 with no value). Over amorphous materials of all sorts, they were 1% high and 2% for 50 bond lengths, and 1% high and 13% for 53 coordination numbers. No formation energy or thermal conductivity was compared.", "properties": {"density": {"bar": "met", "least_change_taken_as_resolved": "12%"}, "Young's modulus": {"bar": "missed, with an error in a change of 21% (23% among films), against a bar of 11% and 64% for predicting no change", "least_change_taken_as_resolved": "26%"}, "refractive index": {"bar": "missed, with an error in a change of 4.1% among films, against a bar of 3.5% and 19% for predicting no change", "least_change_taken_as_resolved": "7%"}, "dielectric constant κ": {"bar": "missed, with an error in a change of 37% (45% among films), against a bar of 15% and 90% for predicting no change", "least_change_taken_as_resolved": "57%"}, "Tauc gap": {"bar": "missed, with an error in a change of 23%, against a bar of 9% and 39% for predicting no change", "least_change_taken_as_resolved": "26%"}, "mean bond length": {"bar": "missed, with an error in a change of 2.7% among films, against a bar of 2% and 22% for predicting no change", "least_change_taken_as_resolved": "4%"}, "mean coordination number": {"bar": "missed, with an error in a change of 13% (15% among films), against a bar of 10% and 69% for predicting no change", "least_change_taken_as_resolved": "17%"}}}, "known_limit": "In the comparison with measurements, five of nine films with much La or Zr had a calculated κ of 1.6 to 1.8 times the measured one, though two of LaLuO₃ had a third too little. So a rise in κ that comes from adding either may not be real.", "atoms_in_the_cell": {"Al": 6, "Hf": 13, "O": 67, "Zr": 16}, "density_g_per_cm3": 6.512, "youngs_modulus_gpa": 128.973, "mean_coordination": 5.971, "mean_bond_length_angstrom": 2.079, "formation_energy_ev_per_atom": -3.598, "static_dielectric_constant": 19.163, "refractive_index": 2.053, "tauc_gap_ev": 5.32, "bulk_modulus_gpa": 100.964, "shear_modulus_gpa": 50.102, "electronic_dielectric_constant": 4.088, "hse06_gap_between_levels_at_gamma_ev": 5.242, "failures": [], "structure_from_the_learned_potential": {"cubic_cell_side_angstrom": 10.859, "positions_angstrom": {"Al": [[4.578, 5.471, 8.261], [2.327, 7.389, 1.888], [1.727, 9.578, 9.303], [5.677, 8.763, 5.333], [1.474, 4.935, 10.287], [2.447, 8.601, 6.416]], "Hf": [[7.752, 0.625, 6.68], [7.066, 7.245, 9.214], [5.817, 0.554, 3.273], [1.428, 2.789, 4.762], [5.124, 2.619, 6.207], [9.488, 3.998, 6.408], [3.159, 10.594, 1.278], [6.032, 7.714, 2.279], [9.151, 1.649, 3.962], [8.702, 8.746, 4.514], [10.171, 7.191, 7.817], [1.017, 10.127, 3.477], [9.658, 10.01, 9.301]], "O": [[5.737, 8.866, 8.84], [0.679, 7.672, 1.228], [6.166, 5.755, 1.718], [1.451, 8.92, 5.036], [2.328, 6.754, 3.591], [9.461, 0.523, 7.825], [7.865, 0.551, 2.697], [5.504, 4.381, 5.223], [2.336, 5.813, 0.725], [10.703, 5.591, 6.486], [3.453, 3.055, 4.679], [2.959, 1.757, 0.741], [6.626, 1.983, 7.639], [9.552, 9.766, 0.52], [8.709, 2.225, 5.85], [6.22, 10.136, 6.52], [9.947, 7.896, 5.818], [9.56, 3.434, 8.383], [4.936, 3.714, 8.096], [1.135, 0.255, 1.648], [5.041, 0.667, 9.389], [10.252, 9.104, 3.191], [5.252, 10.466, 1.379], [10.026, 1.712, 10.432], [1.748, 4.923, 5.138], [1.39, 3.079, 9.721], [1.532, 7.179, 6.932], [8.204, 3.323, 3.097], [3.933, 4.742, 2.596], [7.306, 4.145, 10.019], [1.525, 3.085, 2.664], [0.331, 5.652, 9.065], [2.987, 9.554, 10.479], [0.43, 1.011, 4.423], [2.513, 9.157, 2.512], [0.909, 3.039, 6.83], [5.313, 6.2, 9.793], [10.38, 3.502, 4.481], [7.805, 10.784, 9.938], [5.703, 2.494, 2.632], [8.688, 10.66, 5.027], [2.568, 9.668, 7.79], [8.055, 7.79, 2.806], [8.673, 4.84, 1.192], [8.883, 6.888, 10.528], [10.351, 6.147, 3.261], [7.232, 7.949, 5.624], [10.039, 2.008, 2.074], [3.75, 0.779, 3.153], [8.284, 5.105, 5.399], [2.911, 5.225, 9.105], [4.141, 8.777, 6.121], [5.979, 9.393, 3.717], [0.284, 8.558, 9.033], [6.698, 8.228, 0.369], [4.149, 7.454, 1.546], [3.647, 5.603, 6.684], [0.757, 0.179, 9.333], [6.287, 1.404, 5.059], [6.063, 6.329, 7.565], [8.615, 8.553, 8.356], [7.101, 1.99, 0.413], [8.59, 5.95, 8.236], [4.921, 3.613, 0.357], [3.908, 1.152, 6.744], [5.281, 6.916, 4.321], [0.121, 4.282, 0.573]], "Zr": [[0.901, 2.132, 0.801], [5.955, 2.656, 9.527], [4.342, 5.605, 0.578], [6.91, 3.825, 1.515], [1.775, 5.137, 7.34], [6.62, 5.982, 5.704], [9.66, 7.884, 1.351], [0.155, 1.991, 8.546], [10.062, 4.298, 2.512], [3.717, 5.355, 4.476], [6.043, 10.031, 10.424], [8.689, 0.862, 0.842], [3.729, 2.757, 2.353], [4.531, 10.385, 7.66], [9.218, 4.868, 10.006], [0.646, 6.783, 4.78]]}}, "structure_relaxed_by_dft": {"cubic_cell_side_angstrom": 10.854, "positions_angstrom": {"Al": [[4.578, 5.474, 8.257], [2.329, 7.388, 1.886], [1.733, 9.572, 9.307], [5.673, 8.763, 5.335], [1.467, 4.927, 10.279], [2.444, 8.59, 6.423]], "Hf": [[7.754, 0.627, 6.685], [7.057, 7.256, 9.197], [5.825, 0.563, 3.274], [1.428, 2.796, 4.756], [5.122, 2.627, 6.213], [9.483, 4.002, 6.405], [3.161, 10.59, 1.286], [6.02, 7.72, 2.275], [9.155, 1.646, 3.971], [8.691, 8.743, 4.506], [10.166, 7.188, 7.81], [1.023, 10.12, 3.488], [9.656, 10.001, 9.305]], "O": [[5.729, 8.871, 8.826], [0.696, 7.687, 1.202], [6.152, 5.759, 1.718], [1.449, 8.907, 5.04], [2.329, 6.748, 3.583], [9.467, 0.528, 7.827], [7.869, 0.547, 2.711], [5.509, 4.386, 5.233], [2.323, 5.798, 0.733], [10.703, 5.589, 6.477], [3.462, 3.06, 4.679], [2.964, 1.75, 0.74], [6.625, 1.978, 7.645], [9.534, 9.746, 0.528], [8.683, 2.234, 5.848], [6.203, 10.144, 6.509], [9.934, 7.882, 5.808], [9.568, 3.429, 8.382], [4.934, 3.718, 8.091], [1.138, 0.254, 1.661], [5.031, 0.669, 9.396], [10.261, 9.076, 3.2], [5.251, 10.43, 1.402], [10.014, 1.699, 10.429], [1.74, 4.913, 5.12], [1.401, 3.075, 9.719], [1.528, 7.174, 6.932], [8.207, 3.323, 3.08], [3.936, 4.743, 2.595], [7.308, 4.123, 10.032], [1.534, 3.076, 2.666], [0.332, 5.645, 9.051], [3.012, 9.552, 10.468], [0.427, 1.012, 4.425], [2.514, 9.151, 2.52], [0.908, 3.035, 6.823], [5.307, 6.204, 9.786], [10.37, 3.501, 4.484], [7.799, 10.759, 9.932], [5.708, 2.49, 2.621], [8.689, 10.654, 5.038], [2.558, 9.674, 7.783], [8.041, 7.797, 2.795], [8.663, 4.893, 1.198], [8.895, 6.898, 10.49], [10.343, 6.156, 3.238], [7.229, 7.957, 5.637], [10.039, 2.003, 2.08], [3.75, 0.78, 3.152], [8.292, 5.116, 5.38], [2.912, 5.222, 9.106], [4.14, 8.758, 6.128], [5.994, 9.393, 3.721], [0.292, 8.558, 9.018], [6.692, 8.212, 0.348], [4.141, 7.46, 1.523], [3.641, 5.604, 6.681], [0.765, 0.179, 9.368], [6.283, 1.407, 5.064], [6.064, 6.324, 7.562], [8.61, 8.556, 8.341], [7.083, 1.964, 0.413], [8.587, 5.933, 8.214], [4.918, 3.611, 0.363], [3.893, 1.171, 6.752], [5.286, 6.917, 4.301], [0.11, 4.273, 0.566]], "Zr": [[0.903, 2.122, 0.801], [5.929, 2.636, 9.531], [4.324, 5.603, 0.567], [6.91, 3.839, 1.503], [1.771, 5.127, 7.334], [6.628, 5.989, 5.695], [9.661, 7.857, 1.357], [0.16, 1.984, 8.539], [10.042, 4.29, 2.507], [3.716, 5.353, 4.474], [6.029, 10.021, 10.428], [8.68, 0.85, 0.845], [3.729, 2.759, 2.355], [4.521, 10.383, 7.656], [9.211, 4.868, 9.997], [0.642, 6.78, 4.769]]}}, "run_times": ["melt and quench on the learned potential PET-MAD-S 1.6 (with VASP's single points, to correct its pressure), 6 runs (99 to 102 atoms): 5,903 to 8,312 s each on 4 vCPUs (AMD EPYC).", "r²SCAN+rVV10 relaxation in VASP, 6 runs (99 to 102 atoms): 367 to 534 s each on 16 vCPUs (AMD EPYC, Intel Xeon).", "r²SCAN response to a field in VASP, 4 runs (102 atoms): 1,398 to 4,312 s each on 16 vCPUs (AMD EPYC, Intel Xeon).", "r²SCAN+rVV10 force constants in VASP, 4 runs (102 atoms): 508 to 913 s each on 16 vCPUs (AMD EPYC, Intel Xeon).", "r²SCAN+rVV10 elastic constants in VASP, 6 runs (99 to 102 atoms): 776 to 1,528 s each on 16 vCPUs (AMD EPYC, Intel Xeon).", "HSE06 levels in VASP, 4 runs (102 atoms): 160 to 622 s each on 16 vCPUs (AMD EPYC, Intel Xeon).", "r²SCAN optical spectrum in VASP, 4 runs (102 atoms): 637 to 1,105 s each on 16 vCPUs (AMD EPYC, Intel Xeon)."]}